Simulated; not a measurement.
{"formula": "FeRuTe4", "space_group": "P2/m", "property": "dielectric response", "method": {"name": "r²SCAN perturbation theory, at 0 K", "program": "dft"}, "notes": ["In our tests on crystals that have gaps under 1.5 eV and no Pb or Bi, the electronic permittivity was up to 40% off.", "The indices and the reflectance, at normal incidence, hold well below the gap and above the vibrations, and the polarisability is by Clausius and Mossotti's relation. A single permittivity is a mean over directions, and the single index and the reflectance follow from the mean electronic permittivity. The principal indices are listed lowest first, and the birefringence is their spread.", "Tensors have x along a and y in the plane of a and b, and a Born tensor is that of the atom at its site's listed position, with a row for each direction of the field. An element's sites are numbered in the structure's order.", "The listed frequencies are harmonic, at Γ and transverse, with each degenerate set given once. Stability away from Γ wasn't calculated.", "The values leave out spin–orbit coupling."], "caution": "Some of these results are doubtful; see the notes after them.", "structure": {"cell": {"a": 5.299, "b": 3.96, "c": 6.347, "beta": 90.15}, "sites": [["Fe", "1a", 0, 0, 0], ["Ru", "1h", 0.5, 0.5, 0.5], ["Te", "2m", 0.2161, 0, 0.3603], ["Te", "2n", 0.2732, 0.5, 0.8695]], "relaxed_in": "r²SCAN", "starting_structure": "a calculated one from the Open Quantum Materials Database"}, "values": {"static_permittivity": 25.9, "electronic_permittivity": 19.3, "ionic_permittivity": 6.63, "refractive_index": 4.39, "principal_refractive_indices": [4.098, 4.379, 4.667], "birefringence": 0.569, "reflectance_below_the_gap": 0.395, "electronic_polarisability_Å3_per_formula_unit": 27.3, "static_permittivity_tensor": [[30.1, 0, 0.6], [0, 20.0, 0], [0.6, 0, 27.5]], "electronic_permittivity_tensor": [[21.5, 0, 0.8], [0, 16.8, 0], [0.8, 0, 19.4]], "born_charges_e": [{"site": "Fe", "mean": -4.97, "tensor": [[-5.51, 0, -0.06], [0, -3.89, 0], [-0.83, 0, -5.5]]}, {"site": "Ru", "mean": -4.97, "tensor": [[-5.35, 0, 0.14], [0, -3.95, 0], [1.12, 0, -5.61]]}, {"site": "Te1", "mean": 2.5, "tensor": [[2.63, 0, -0.35], [0, 1.93, 0], [-0.56, 0, 2.93]]}, {"site": "Te2", "mean": 2.47, "tensor": [[2.8, 0, 0.31], [0, 1.99, 0], [0.41, 0, 2.62]]}], "infrared_active_frequencies_cm-1": [110, 123, 154, 199, 210, 219, 239, 251, 261], "permittivity_that_each_adds": [0.01, 0.44, 0.66, 0.71, 0.85, 0.0, 1.46, 1.06, 1.44], "other_optical_frequencies_cm-1": [130, 148, 149, 169, 184, 204], "highest_polar_longitudinal_frequency_cm-1": 293}, "ground_state": {"method": "r²SCAN", "program": "dft", "energy_above_hull_meV_per_atom": 20, "magnetic_order": "none"}, "notes_on_the_results": {"notes": ["The k-mesh may be coarse for the vibrations. It wasn't refined further, since a small error in their forces would change the static permittivity by under 4%.", "The least direct gap is only 1.07 eV in r²SCAN, whose gaps are usually too narrow, so the electronic permittivity and the figures that grow with it may be too large. In our tests r²SCAN's ε∞ was 7% above measurement in GaAs, but 29% in Cu₂O, whose band edge has d states.", "Of the 6.63 that the ions add to the mean permittivity, 1.46 comes from the vibration at 239 cm⁻¹ (kinetic energy 63% Fe, 20% Ru and 17% Te), 1.44 from that at 261 cm⁻¹ (80% Fe and 16% Te) and 1.06 from that at 251 cm⁻¹ (55% Fe, 23% Ru and 21% Te). The lowest vibration that adds 0.1 or more is at 123 cm⁻¹ (91% Te), and adds 0.44. The polar vibrations' mean frequency, weighted by what each adds and taken over inverse squares, is 205 cm⁻¹.", "The lowest optical vibration's kinetic energy is 72% Te, 17% Ru and 11% Fe, and the highest one's 80% Fe and 16% Te.", "The structure's symmetry forbids piezoelectricity.", "The remaining notes are on the crystal's structure and ground state.", "In r²SCAN, a gap as narrow as this crystal's is often half the real one, or less."], "on_the_method": {"known_error": "In our tests against measurements, in r²SCAN, electronic permittivities over 5, in transition metals' compounds, were typically 16% too high (12 crystals), and static ones from 20 to 40 were 16% off (20, mostly measured at room temperature)."}}, "run_times": {"this_property": ["r²SCAN DFPT Γ-point phonons, permittivity and Born charges with their ground state (6 atoms, 160 k-points, 936-point k-mesh for the density and further k-points of its own for the field's response): 2.6 min on 16 vCPUs (Intel Xeon)."]}}